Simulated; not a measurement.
{"formula": "TaVGe4", "space_group": "C2/m", "property": "optical response and colour of a metal", "method": {"name": "r²SCAN", "program": "dft", "known_error": "In our tests on 21 metals, its reflectance near 633 nm missed the measured one by 4 percentage points in the median, but by 19 to 28 in copper, TiN and AuAl₂, and in an earlier test by 38 in VN."}, "notes": ["The spectrum is that of independent particles, without local fields or spin–orbit coupling. The free electrons' damping isn't calculated, but taken as 0.1 eV. The transitions between bands are smeared by 0.1 eV, and their lifetimes, which would smooth peaks and dips, are left out.", "A reflectance is a flat surface's at normal incidence, and the colour is that of its mirror reflection in daylight. They and ε are means over polarisations. The film is free-standing and has that mean ε, and the sunlight is AM1.5G. The sphere is far smaller than the wavelength, and a value for a range is a mean over photon energy.", "The lowest plasmon is taken as the first energy at which ε₁ rises through zero with an ε₂ under 2, or under 5 if that zero is sharp. The strongest peak of energy loss can lie far higher. Over 8 eV ε₁ often grazes zero, so the plasmon can be many eV wide, and another zero could have counted. Its energy hasn't been tested against measurement."], "values": {"unscreened_plasma_energy_of_free_electrons_eV": 5.04, "least_unscreened_plasma_energy_over_polarisations_eV": 4.04, "polarisation_of_plasmon_and_onset": "in the direction in which the crystal conducts best", "lowest_plasmon_eV": 19.43, "interband_onset_eV": null, "reflectance_percent": {"450 nm": 54, "550 nm": 54, "633 nm": 52, "650 nm": 53}, "permittivity_at_633_nm": {"ε1": 9.2, "ε2": 24}, "interband_ε2": {"0.5 eV": 27, "0.75 eV": 23, "1 eV": 23, "1.25 eV": 28, "1.5 eV": 31, "2 eV": 24, "3 eV": 23, "5 eV": 18}, "colour_CIELAB": {"L*": 78, "a*": -2, "b*": -1, "C*": 2}, "sunlight_absorbed_by_an_opaque_piece_percent": 43, "daylight_through_a_10_nm_film_percent": 16, "width_of_hyperbolic_range_eV": 0.0, "absorption_of_a_small_sphere_in_water_um2_per_um3": {"400 to 700 nm": 9.1, "700 to 1350 nm": 4.3}, "mean_interband_ε2_from_800_to_2500_nm": 26}, "structure": {"cell": {"a": 8.973, "b": 3.321, "c": 6.643, "beta": 111.7}, "sites": [["Ta", "2a", 0, 0, 0], ["V", "2c", 0, 0, 0.5], ["Ge", "4i", 0.3377, 0, 0.1781], ["Ge", "4i", 0.3387, 0, 0.6603]], "relaxed_in": "r²SCAN", "starting_structure": "a calculated one from the Alexandria database"}, "ground_state": {"method": "r²SCAN", "program": "dft", "energy_above_hull_meV_per_atom": 137, "magnetic_order": "none"}, "notes_on_the_results": {"notes": ["The free electrons' plasma energy is 5.04 eV (5.5 along c, 5.4 along b and 4.0 perpendicular to the bc plane). The plasmon is given for light polarised in the direction in which the crystal conducts best. That polarisation's ε₁ first rises through zero at 1.02 eV, but with an ε₂ of 24 that is too damped to count as a plasmon. The lowest zero that is sharp, or has little loss, is the plasmon at 19.43 eV.", "Up to 8 eV, the mean ε₂ of the transitions between bands has local peaks of 34 at 1.4 eV and 27 at 2.4 eV. For light polarised in the direction in which the crystal conducts best, the ε₂ of the transitions between bands is already over 1 at 0.3 eV, the lowest energy that is looked at, so no onset is given. A clear window, in which it stays under 1 just above the plasmon, is looked for only where the plasmon lies under 5 eV.", "At 633 nm, depending on the polarisation, the reflectance runs from 50 to 57%, a contrast of 7 points.", "The absorption of a small sphere of it in water has no strong, clear peak between 0.5 and 5 eV, but rises to 30 μm² per μm³ by 5 eV. The sphere's plasmon needs ε₁ near −3.5 and a small ε₂.", "From 3.64 eV to 5.34 eV, ε₁ is negative for one polarisation and positive for another, and that is the widest of several such stretches. But to count as hyperbolic it has to be larger in size than ε₂ in both, and no such range is 0.05 eV wide. Within that stretch it comes nearest at 4.48 eV, where ε is −3.2 + 16i along b and 3.6 + 18i nearly perpendicular to the bc plane."]}, "run_times": {"this_property": ["r²SCAN single point with independent-particle optics (6 atoms, 768 k-points, 384-point k-mesh for the optics, 81 bands, k·p interpolation between the k-points): 80 s on 4 vCPUs (AMD EPYC)."]}}